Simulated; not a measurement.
{"formula": "Li2ScNpO6", "space_group": "R3", "property": "effective masses", "method": {"name": "r²SCAN without spin–orbit coupling or phonons, as the bare bands' conductivity masses, averaged over each edge's carriers at 300 K", "program": "The DFT code and BoltzTraP2 26.3.1"}, "notes": ["A carrier's mass is the harmonic mean over directions.", "The distance to the next band is the least at one k-point, among the states within 0.1 eV of the edge.", "Values are capped at 50 mₑ. A heavier mass is only rough, and the interpolation's noise can make it far too light.", "In reality an actinide's 5f bands are much changed by spin–orbit coupling and by correlation, which are left out, so the figures for any edge that is made of them are only a rough guide.", "Coordinates of k are in the reciprocal axes of the conventional cell.", "The remaining notes are on the crystal's structure and ground state.", "Where empty 5f levels set the gap, that in r²SCAN can be far narrower than a hybrid functional's, and we haven't tested it against measurement.", "With spin–orbit coupling a gap in r²SCAN is usually too narrow, so it needn't be nearer the real one than the gap without."], "caution": "Some of these results are doubtful; see the notes after them.", "structure": {"cell": {"a": 5.252, "c": 14.225}, "sites": [["Li", "3a", 0, 0, 0], ["Li", "3a", 0, 0, 0.4888], ["Sc", "3a", 0, 0, 0.2108], ["Np", "3a", 0, 0, 0.7072], ["O", "9b", 0.0334, 0.3383, 0.7832], ["O", "9b", 0.0374, 0.6829, 0.288]], "relaxed_in": "r²SCAN", "starting_structure": "a calculated one from the Alexandria database"}, "values": {"electron_mass_mₑ": "over 50", "electron_masses_by_direction_mₑ": {"in the ab plane": "over 50", "along c": "over 50"}, "electron_density_of_states_mass_mₑ": "over 50", "conduction_bottom_at": "zone-boundary point k = (0.5, 0, 0.5)", "distance_to_the_next_conduction_band_eV": 0.78, "hole_mass_mₑ": 2.5, "hole_masses_by_direction_mₑ": {"in the ab plane": 2.5, "along c": 2.4}, "hole_density_of_states_mass_mₑ": 8.4, "effective_density_of_valence_states_at_300_K_per_cm3": 6.1e+20, "valence_top_at": "near k = (0.35, −0.05, 0.7)", "distance_to_the_next_valence_band_eV": 0.22}, "ground_state": {"method": "r²SCAN", "program": "dft", "energy_above_hull_meV_per_atom": 67, "magnetic_order": "none"}, "notes_on_the_results": {"notes": ["The conduction band comes within 0.02 eV of its bottom at a point near k = (0.35, −0.05, 0.7) too.", "Electrons, whose edge lies at the zone-boundary point k = (0.5, 0, 0.5): 300 mₑ in the ab plane and 20000 along c, with a harmonic mean of 450. Their band comes within 0.02 eV of that edge at a point near k = (0.35, −0.05, 0.7), where the gap counts as direct. Their density-of-states mass, with all bands and valleys, is 64 mₑ. At the edge's own wavevector, the next band lies 0.78 eV higher. Among the states within 0.1 eV of the edge, that vertical distance is no smaller.", "The gap of these bands, 1.25 eV, is well under HSE06's with spin–orbit coupling, 2.62, so their edges may be other states than the real ones, or have other shapes."], "on_the_method": {"known_error": "We have no test on bands as narrow as its electrons', whose masses depend strongly on the functional, and whose real carriers often hop as small polarons."}}, "run_times": {"this_property": ["r²SCAN single point with band energies, 2 runs (10 atoms, 98 k-points): 9 s (bands at 2 k-points) and 17 s (bands at 78 k-points) on 4 vCPUs (Intel Xeon).", "r²SCAN single point with band energies, 4 runs (10 atoms, 98 k-points): from 9 s to 16 s (both of those: bands at 320 k-points) on 16 vCPUs, summing to 55 s.", "BoltzTraP2, band interpolation and Boltzmann transport (10 atoms, 4 bands, 598 irreducible k-points): 8 s on 4 vCPUs (Intel Xeon).", "Together these used 17 vCPU-minutes."]}}